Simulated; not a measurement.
{"material": "amorphous Sb₂₉Ge₉Te₆₂", "nominal_atomic_percent": {"Ge": 9.0, "Sb": 29.0, "Te": 62.0}, "how_its_cells_were_made": "A learned potential (a NEP) cooled 6 melts of about 100 atoms (starting temperature 1200 K) at 2.1 to 6.3 K/ps, under 0.3 GPa, and another, PET-MAD, annealed them. VASP, in r²SCAN+rVV10 without spin, then relaxed each glass's atoms and volume at 0 K. The melts were cooled under a load, which was chosen to bring six trial glasses near their measured densities. So fast a quench leaves more disorder than a real glass has, and the composition may really crystallise or unmix.", "cell": "Number 6 of 6. One cell's values scatter about the glass's.", "atoms_in_the_cell": {"Ge": 9, "Sb": 30, "Te": 64}, "structure": {"method": "A learned potential's quench, last relaxed in r²SCAN+rVV10 by our DFT code.", "cubic_cell_side_angstrom": 15.348, "positions_angstrom": {"Ge": [[14.3, 11.04, 4.4], [4.11, 10.34, 6.05], [12.06, 6.97, 8.9], [12.36, 10.45, 1.92], [7.15, 10.16, 12.58], [15.02, 14.91, 11.01], [4.24, 6.29, 10.67], [1.24, 5.16, 13.84], [5.91, 2.3, 9.78]], "Sb": [[9.39, 0.18, 6.67], [11.21, 14.64, 10.18], [2.7, 10.16, 2.25], [6.94, 12.1, 8.36], [13.11, 14.23, 2.73], [7.21, 8.74, 3.92], [2.43, 9.57, 13.38], [5.84, 13.65, 0.26], [12.26, 14.76, 13.9], [6.13, 1.33, 4.7], [10.52, 6.59, 0.15], [9.06, 13.16, 2.92], [2.05, 13.52, 4.06], [10.45, 1.33, 15.16], [14.21, 14.58, 7.31], [1.98, 3.67, 8.15], [9.44, 3.95, 8.18], [14.41, 7.2, 0.64], [3.02, 1.02, 12.9], [6.99, 13.97, 10.65], [13.91, 2.75, 1.5], [5.84, 2.58, 0.34], [2.3, 2.18, 3.79], [6.87, 5.96, 13.43], [14.03, 6.3, 7.21], [10.96, 7.41, 4.17], [2.03, 9.32, 9.31], [5.78, 5.44, 6.74], [10.05, 9.76, 10.08], [13.09, 2.48, 4.97]], "Te": [[14.67, 9.43, 8.42], [3.3, 0.21, 5.71], [13.06, 9.45, 14.86], [7.34, 5.62, 9.11], [1.99, 8.91, 5.32], [8.25, 6.18, 4.38], [10.01, 8.89, 1.79], [15.08, 0.22, 4.73], [8.65, 2.67, 5.28], [11.09, 5.02, 10.39], [13.08, 8.72, 10.62], [10.21, 8.31, 7.65], [7.93, 5.6, 0.69], [13.52, 12.92, 10.24], [9.98, 10.93, 4.71], [9.63, 10.1, 13.4], [4.94, 7.89, 2.35], [9.99, 7.59, 12.07], [11.71, 4.97, 6.04], [3.97, 12.08, 7.98], [5.69, 12.33, 12.64], [9.93, 13.76, 12.47], [4.49, 4.84, 14.45], [15.27, 10.74, 12.83], [8.63, 1.27, 9.26], [0.9, 4.21, 1.05], [3.31, 6.27, 8.06], [7.08, 9.55, 10.03], [0.81, 11.99, 6.17], [0.92, 2.94, 12.16], [14.89, 4.66, 9.3], [1.05, 0.23, 8.86], [1.9, 11.61, 10.93], [1.79, 7.36, 11.4], [11.2, 0.93, 3.36], [14.09, 6.06, 13.44], [7.02, 14.13, 6.02], [7.16, 0.21, 2.07], [5.73, 8.52, 14.01], [7.43, 11.53, 1.27], [4.54, 11.87, 3.93], [4.71, 3.64, 3.3], [3.52, 0.93, 0.37], [1.02, 4.17, 5.36], [5.03, 2.7, 7.25], [14.67, 0.15, 0.67], [1.9, 7.83, 0.3], [11.75, 5.38, 2.38], [9.11, 2.54, 12.96], [0.01, 11.81, 2.12], [1.22, 14.19, 13.03], [4.6, 15.25, 9.91], [10.04, 12.72, 8.37], [14.01, 8.49, 4.01], [12.53, 1.6, 7.58], [13.39, 1.4, 11.96], [3.3, 11.98, 0.13], [3.31, 6.59, 4.22], [6.16, 8.81, 6.56], [12.25, 12.13, 5.74], [12.24, 3.5, 14.68], [3.58, 3.67, 10.91], [6.73, 1.19, 13.25], [11.13, 12.86, 0.87]]}}, "density": {"method": "The volume that VASP's r²SCAN+rVV10 gave after the learned potential's quench.", "known_error": "It was about 4% under the measured density in 32 chalcogenide glasses and films.", "g_per_cm3": 5.73}, "thermal_conductivity": {"method": "Calculated by the harmonic theory of Allen and Feldman, in r²SCAN+rVV10 without spin, by our plane-wave PAW DFT code. That relaxed the cell's atoms again at its volume, to 0.003 eV/Å, and found its force constants by perturbation theory, at 300 eV and Γ. They were interpolated to 4×4×4 wavevectors, with the long-ranged forces of the Born charges. A mode's diffusivity sums its couplings to the others by the heat flux, and we gave that sum's delta function a Gaussian's standard deviation of 0.25 meV, which is four spacings of the lower half of the modes. The modes have Bose–Einstein statistics, and the structure is frozen at every temperature. Anharmonicity, the long free paths of sound waves, any electrons' heat and a film's interfaces are left out.", "known_error": "It usually reads low, and it failed its check on changes. For about 35 chalcogenide glasses and films at room temperature, it gave a median of about 0.75 of the measured value, and 0.6 to 1.15 for eight in ten. Most bulk selenides read about 0.7, as did Ge₂Sb₂Te₅, the best-measured film, while one laboratory's films and two Te-rich glasses mostly read high. It followed the changes among bulk Ge–Ga–Se glasses, but among like tellurides it did worse than assuming none. Other temperatures are unchecked, and many such glasses soften or crystallise below 600 K.", "at_300_k_w_per_m_k": 0.167, "along_x_y_and_z_at_300_k_w_per_m_k": [0.175, 0.174, 0.151], "by_temperature_w_per_m_k": {"100 K": 0.156, "150 K": 0.162, "200 K": 0.165, "250 K": 0.166, "300 K": 0.167, "400 K": 0.167, "500 K": 0.168, "600 K": 0.168}}, "dielectric_response": {"method": "Perturbation theory in r²SCAN+rVV10 by our DFT code, on one shifted k-point, with the ions' part from the harmonic modes at Γ. One soft mode can dominate that part in a cell.", "known_error": "These weren't checked against measurements, and defect levels in a quenched cell's gap can inflate them. In 99 chalcogenide cells the electronic constant was a median 6% above that of a method in VASP, and the static one 9%. In this cell, the program warned that the k-points may be too few for this response.", "electronic_dielectric_constant": 20.8, "static_dielectric_constant": 56.7, "mean_born_charges_e": {"Ge": 2.31, "Sb": 3.64, "Te": -2.03}}, "notes_on_the_results": {"remarks": ["6 of the 6 melts showed Bragg peaks at first, and ended amorphous only when cooled again, faster."]}, "run_times": ["r²SCAN+rVV10 relaxation, perturbation theory with a field and Allen–Feldman sums in our DFT code (103 atoms): 4,332 s on 16 vCPUs (AMD EPYC)."]}